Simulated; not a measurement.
{"formula": "GdIrCu", "space_group": "Imma", "property": "electric field gradients and quadrupole couplings", "method": {"name": "r²SCAN", "program": "dft", "known_error": "These runs use the DFT code's usual PAW data, as the ground state did."}, "notes": ["The gradients are for atoms at rest. Vzz is the tensor's principal value of largest size. A coupling is the size of eQVzz/h, for the isotope's tabulated quadrupole moment Q (Stone, IAEA, INDC(NDS)-0833, 2021).", "Spin–orbit coupling is left out, which can move the gradients at and beside Gd and Ir. In our tests it moved some heavy elements' by next to nothing, and Bi's in Bi₂Se₃ by over half.", "The gradient at Gd is less sure than the known error says: in our tests on three metals, Gd's was 0.4 to 1.6 times the measured one.", "The gradients are those of the magnetic state, whose order, uneven filling of the orbitals or slight distortion can give a site a gradient or an asymmetry that the structure's symmetry forbids. Where it makes a site's atoms differ, the largest is given. An NQR line leaves out the hyperfine field of that order, which would split it.", "The remaining notes are on the crystal's structure and ground state.", "r²SCAN can choose the wrong magnetic order in a metal."], "caution": "Some of these results are doubtful; see the notes after them.", "values": {"sites": {"Gd": {"Vzz_1e21_V_per_m2": -0.82, "asymmetry": 0.25, "isotope": "155Gd", "quadrupole_coupling_size_MHz": 25.1, "highest_NQR_line_MHz": 12.7}, "Ir": {"Vzz_1e21_V_per_m2": -31.4, "asymmetry": 0.55, "Vzz_axis": "at 47° to its shortest bond (to Cu)", "isotope": "191Ir", "quadrupole_coupling_size_MHz": 619, "highest_NQR_line_MHz": 324}, "Cu": {"Vzz_1e21_V_per_m2": -5.32, "asymmetry": 0.73, "isotope": "63Cu", "quadrupole_coupling_size_MHz": 28.3, "highest_NQR_line_MHz": 15.3}}}, "structure": {"cell": {"a": 4.963, "b": 5.546, "c": 7.491}, "sites": [["Gd", "4e", 0, 0.25, 0.6243], ["Ir", "4a", 0, 0, 0], ["Cu", "4c", 0.25, 0.25, 0.25]], "relaxed_in": "r²SCAN", "starting_structure": "a calculated one, made by putting other elements into a structure from the Materials Project or the Crystallography Open Database and relaxing it with the learned potential PET-OMat"}, "ground_state": {"method": "r²SCAN", "program": "dft", "energy_above_hull_meV_per_atom": 0, "magnetic_order": "ferromagnetic", "kind_of_order_is_decided_in_this_method": false}, "notes_on_the_results": {"notes": ["By Löwdin's projections in the DFT code, Ir's d orbitals hold 8.13 electrons, and dxy + dx²−y² − (dxz + dyz)/2 − dz² is +0.12, with z along the axis of Vzz. These counts move charge from anions to cations, so they compare only between sites with like neighbours, and to about 0.03 electron. A positive imbalance makes Vzz more positive, but uneven p orbitals, which aren't counted, often outweigh it.", "The gradient at Ir is less sure than the known error says.", "At Gd and Cu, a coarser mesh of k-points may change the gradient by up to a quarter, or by 0.04 × 10²¹ V/m² where it is small.", "The remaining notes are on the crystal's structure and ground state.", "The magnetic order is undecided, since the lowest states are too close to rank with confidence."]}, "run_times": {"this_property": ["r²SCAN single point with electric field gradients (6 atoms, 3,888 k-points, spin-polarised): 3.8 min on 16 vCPUs (Intel Xeon).", "r²SCAN single point with electric field gradients on a coarser k-mesh as a check (6 atoms, 1,728 k-points, spin-polarised): 2.5 min on 4 vCPUs (Intel Xeon).", "r²SCAN single point (6 atoms, 1,008 k-points, spin-polarised): 78 s on 16 vCPUs (Intel Xeon).", "Together these used 92 vCPU-minutes."]}}